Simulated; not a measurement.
{"formula": "MgCdSe2", "space_group": "Cm", "property": "electric field gradients and quadrupole couplings", "method": {"name": "r²SCAN+rVV10", "program": "dft", "known_error": "In our tests on 74 crystals, 83 quadrupole couplings of various elements lay typically 10% from the measured ones, and within 25% four times in five, though small ones can be far off."}, "notes": ["The gradients are for atoms at rest. Vzz is the tensor's principal value of largest size. A coupling is the size of eQVzz/h, for the isotope's tabulated quadrupole moment Q (Stone, IAEA, INDC(NDS)-0833, 2021). A site's number counts its element's sites in the structure's order.", "The remaining notes are on the crystal's structure and ground state.", "The gap in r²SCAN+rVV10 is typically 20 to 30% too narrow, by our tests."], "caution": "Some of these results are doubtful; see the notes after them.", "values": {"sites": {"Mg1": {"Vzz_1e21_V_per_m2": 0.169, "asymmetry": 0.41, "Vzz_axis": "at 40° to its shortest bond (to Se)", "isotope": "25Mg", "quadrupole_coupling_size_MHz": 0.814, "highest_NQR_line_MHz": 0.237}, "Mg2": {"Vzz_1e21_V_per_m2": 0.154, "asymmetry": 0.22, "Vzz_axis": "at 44° to its shortest bond (to Se)", "isotope": "25Mg", "quadrupole_coupling_size_MHz": 0.742, "highest_NQR_line_MHz": 0.221}, "Cd1": {"Vzz_1e21_V_per_m2": -0.91, "asymmetry": 0.07}, "Cd2": {"Vzz_1e21_V_per_m2": -0.54, "asymmetry": 0.05}, "Se1": {"Vzz_1e21_V_per_m2": -7.06, "asymmetry": 0.79}, "Se2": {"Vzz_1e21_V_per_m2": -6.69, "asymmetry": 0.16}, "Se3": {"Vzz_1e21_V_per_m2": -6.71, "asymmetry": 0.97}, "Se4": {"Vzz_1e21_V_per_m2": 7.24, "asymmetry": 0.13}}}, "structure": {"cell": {"a": 14.108, "b": 4.259, "c": 7.348, "beta": 100.14}, "sites": [["Mg", "2a", 0, 0, 0], ["Mg", "2a", 0.2521, 0, 0.752], ["Cd", "2a", 0.5024, 0, 0.5028], ["Cd", "2a", 0.7501, 0, 0.2446], ["Se", "2a", 0.068, 0, 0.6984], ["Se", "2a", 0.312, 0, 0.4428], ["Se", "2a", 0.5593, 0, 0.1789], ["Se", "2a", 0.8154, 0, 0.9283]], "relaxed_in": "r²SCAN+rVV10", "starting_structure": "a calculated one from the Alexandria database"}, "ground_state": {"method": "r²SCAN+rVV10", "program": "dft", "energy_above_hull_meV_per_atom": 13, "magnetic_order": "none"}, "notes_on_the_results": {"notes": ["Where the asymmetry is near 1, Vzz's sign and axis say little."]}, "run_times": {"this_property": ["r²SCAN+rVV10 single point with electric field gradients (8 atoms, 200 k-points): 37 s on 4 vCPUs (AMD EPYC)."]}}